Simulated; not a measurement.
{"formula": "HfZr6In5", "space_group": "P2/m", "property": "electric field gradients and quadrupole couplings", "method": {"name": "r²SCAN", "program": "dft", "known_error": "In our tests on 74 crystals, 83 quadrupole couplings of various elements lay typically 10% from the measured ones, and within 25% four times in five, though small ones can be far off."}, "notes": ["The gradients are for atoms at rest. Vzz is the tensor's principal value of largest size. A coupling is the size of eQVzz/h, for the isotope's tabulated quadrupole moment Q (Stone, IAEA, INDC(NDS)-0833, 2021). A site's number counts its element's sites in the structure's order.", "Spin–orbit coupling is left out, which can move the gradients at and beside Hf and In. In our tests it moved some heavy elements' by next to nothing, and Bi's in Bi₂Se₃ by over half."], "caution": "Some of these results are doubtful; see the notes after them.", "structure": {"cell": {"a": 5.372, "b": 6.366, "c": 7.776, "beta": 93.25}, "sites": [["Hf", "1a", 0, 0, 0], ["Zr", "2j", 0.5, 0.246, 0], ["Zr", "4o", 0.1612, 0.2488, 0.333], ["In", "1b", 0, 0.5, 0], ["In", "2m", 0.3297, 0, 0.673], ["In", "2n", 0.3364, 0.5, 0.6643]], "relaxed_in": "r²SCAN", "starting_structure": "a calculated one from the Alexandria database"}, "values": {"sites": {"Hf": {"Vzz_1e21_V_per_m2": 6.35, "asymmetry": 0.66, "isotope": "177Hf", "quadrupole_coupling_size_MHz": 518, "highest_NQR_line_MHz": 106}, "Zr1": {"Vzz_1e21_V_per_m2": 5.02, "asymmetry": 0.28, "isotope": "91Zr", "quadrupole_coupling_size_MHz": 21.4, "highest_NQR_line_MHz": 6.31}, "Zr2": {"Vzz_1e21_V_per_m2": 5.51, "asymmetry": 0.63, "isotope": "91Zr", "quadrupole_coupling_size_MHz": 23.4, "highest_NQR_line_MHz": 6.59}, "In1": {"Vzz_1e21_V_per_m2": 11.7, "asymmetry": 0.19, "Vzz_axis": "towards a neighbouring In", "isotope": "115In", "quadrupole_coupling_size_MHz": 219, "highest_NQR_line_MHz": 36.4}, "In2": {"Vzz_1e21_V_per_m2": 8.95, "asymmetry": 0.94, "Vzz_axis": "along b (towards a neighbouring In)", "isotope": "115In", "quadrupole_coupling_size_MHz": 167, "highest_NQR_line_MHz": 25.8}, "In3": {"Vzz_1e21_V_per_m2": -14.2, "asymmetry": 0.02, "Vzz_axis": "at 45° to its shortest bond (to Zr)", "isotope": "115In", "quadrupole_coupling_size_MHz": 264, "highest_NQR_line_MHz": 44.0}}}, "ground_state": {"method": "r²SCAN", "program": "dft", "energy_above_hull_meV_per_atom": 33, "magnetic_order": "none"}, "notes_on_the_results": {"notes": ["By Löwdin's projections, In1's p orbital along the axis of Vzz holds 0.72 electrons, and the two across it 0.90 each on average; In2's p orbital along the axis of Vzz holds 0.72 electrons, and the two across it 0.87 each on average; In3's p orbital along the axis of Vzz holds 0.95 electrons, and the two across it 0.73 each on average. These counts move charge from anions to cations, so they compare only between sites with like neighbours, and to about 0.03 electron. In our tests such counts followed large changes of a gradient, but not always those of about 10%.", "At Hf, Zr1 and Zr2, a coarser mesh of k-points may change the gradient by up to a quarter, or by 0.04 × 10²¹ V/m² where it is small.", "Where the asymmetry is near 1, Vzz's sign and axis say little."]}, "run_times": {"this_property": ["r²SCAN single point with electric field gradients, 2 runs (12 atoms): 16 s (324 k-points) and 29 s (672 k-points) on 16 vCPUs (AMD EPYC).", "r²SCAN single point (12 atoms, 324 k-points): 20 s on 16 vCPUs (AMD EPYC).", "Together these used 17 vCPU-minutes."]}}